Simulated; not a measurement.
{"formula": "ScCrC2", "space_group": "P6_3/mmc", "property": "magnetocrystalline anisotropy and orbital moments", "method": {"name": "r²SCAN with spin–orbit coupling, in the projected form, by second variation, summed by tetrahedra", "program": "dft", "known_error": "On 20 ferromagnetic metals in our tests, given their measured structures and orders, it had the measured easy direction for 16 and the anisotropy constant within a factor of two for 10, but another order can reverse its sign. r²SCAN has no unique form for spins that can tilt. On 60 random magnets with small cells, in the DFT code but with smearing, older PAW data and coarser k-meshes, the spin–orbit part in its multicollinear form, which we trust less, differed from the projected form's by a median of 21%, and had the other sign for 6. In the projected form, second variation came within 10% of self-consistent runs for 56 of the 58 of those that had both."}, "notes": ["The anisotropy is for 0 K, and includes the dipolar energy. We haven't tested the orbital moments against measurements.", "The remaining notes are on the crystal's structure and ground state.", "r²SCAN puts the magnetic metals Cr, Fe and Co too low in energy beside many of their compounds, so one that has been made can seem unstable, most of all where that element is among its competing phases.", "r²SCAN can give a metal moments that are too large, or that the real one lacks, and can choose the wrong order."], "structure": {"cell": {"a": 3.266, "c": 9.005}, "sites": [["Sc", "2a", 0, 0, 0], ["Cr", "2c", "1/3", "2/3", 0.25], ["C", "4f", "1/3", "2/3", 0.6652]], "relaxed_in": "r²SCAN", "starting_structure": "a calculated one from the Materials Project"}, "values": {"anisotropy_constant_MJ_per_m3": 0.08, "anisotropy_energy_meV_per_magnetic_atom": 0.021, "easy_axis": "a", "direction_is_clear_of_the_k_point_error": true, "orbital_moments_μB": {"spins along a": {"Cr": -0.008}, "spins along c": {"Cr": -0.019}}}, "ground_state": {"method": "r²SCAN", "program": "dft", "energy_above_hull_meV_per_atom": 1, "magnetic_order": "antiferromagnetic"}, "notes_on_the_results": {"notes": ["In the calculated order, spins are opposed in 2/3 of the Cr–Cr pairs at 3.27 Å. The real crystal's pattern can be another.", "Spin–orbit coupling is added to the collinear state by second variation. In r²SCAN the spin moments within atomic spheres are Sc ±0.04, Cr ±1.21 μB.", "The easiest direction is a. Spins along c cost 0.0208 meV per magnetic atom more, and along [120], the hardest, 0.0211. The barrier between the first two is K = 0.080 MJ/m³, to within about 0.011 from the k-points and how they are summed. The order has less symmetry than the crystal, and this is for the domain whose spins are reversed by the shortest step along [110] and kept by that along a.", "In meV per magnetic atom, the energy along c less that along a is made of +0.0154 from spin–orbit coupling in second variation with smearing, +0.0001 from removing the smearing and +0.0054 from the dipolar fields between the atoms (without a sample's shape). Half the change in each element's spin–orbit energy is Sc −0.0015, Cr +0.0169, C +0.0000. That splits what two elements cause together equally between them, and would add up to the first part if second order were exact.", "Orbital moments are means over a site's atoms, projected on orthogonalised (Löwdin) atomic orbitals, in second variation, and positive where parallel to the atom's spin.", "The dipolar part is summed over the spin density of the run without spin–orbit coupling. It leaves out each atom's field on itself, taking an atom to be all the points that lie nearest to it. With touching spheres as the atoms, it would be +0.0021 meV per magnetic atom, in place of +0.0054.", "In its projected form, r²SCAN sees the spin density only along the direction that is being tested, so a tilt of the spins away from that direction has no exchange field.", "The finest k-mesh has 1,920 points. The directions' energies are summed on it by tetrahedra, which have no smearing but converge more slowly with the k-mesh. The density, the spin and orbital moments and the elements' shares have a Gaussian smearing of 0.1 eV. The PAW data and the cutoff, of 528 eV, are the defaults of the DFT code."]}, "run_times": {"this_property": ["r²SCAN single point (16 atoms, 240 k-points, spin-polarised): 25 s on 4 vCPUs (Intel Xeon).", "NumPy and SciPy, dipolar sum over the spin density: 7 s on 4 vCPUs (Intel Xeon).", "r²SCAN single point with force-theorem magnetic anisotropy, continued from the converged state (16 atoms, 240 k-points, 1,920-point k-mesh for the non-self-consistent bands, spin-polarised): 5.8 min on 4 vCPUs (Intel Xeon).", "Together these used 25 vCPU-minutes."]}}